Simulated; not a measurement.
{"formula": "Ca3Al2P4", "space_group": "Pnnm", "property": "Bader charges", "method": {"name": "r²SCAN, with Bader's analysis of the density", "program": "our DFT code", "known_error": "In our tests on over 100 crystals, our DFT code's and VASP's mean charges of an element differed by 0.01 e in the median, and by about 0.3 e at most, in perchlorates, where our DFT code's match a calculation with all the electrons."}, "notes": ["A Bader charge is not an oxidation state: in a salt it's usually smaller, and in an alloy it also counts how the atoms share the space.", "Our own script averages the atoms' charges, and gives any maximum of the density on a bond between two like atoms of a non-metal or metalloid to those atoms.", "The remaining notes are on the crystal's structure and ground state.", "The gap in r²SCAN is typically 20 to 30% too narrow, by our tests."], "values": {"mean_charges_e": {"Ca": 1.45, "Al": 2.13, "P": -2.15}, "mean_basin_volumes_Å3": {"Ca": 14.0, "Al": 6.5, "P": 36.4}}, "structure": {"cell": {"a": 6.6, "b": 15.237, "c": 3.987}, "sites": [["Ca", "2a", 0, 0, 0], ["Ca", "4g", 0.2902, 0.2002, 0], ["Al", "4g", 0.1226, 0.4182, 0], ["P", "4g", 0.234, 0.5667, 0], ["P", "4g", 0.2621, 0.8392, 0]], "relaxed_in": "r²SCAN", "starting_structure": "a calculated one from the Open Quantum Materials Database"}, "ground_state": {"method": "r²SCAN", "program": "our DFT code", "energy_above_hull_meV_per_atom": 0, "magnetic_order": "none"}, "run_times": {"this_property": ["Our DFT code, r²SCAN single point with Bader charges (18 atoms, 100 k-points): 14 s on 4 vCPUs (AMD EPYC)."]}}